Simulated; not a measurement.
{"material": "amorphous SiO₂/largely crystalline HfO₂ with an oxide layer of Ti", "family": "dipole layers between amorphous silica and largely crystalline hafnia", "design": {"dopant": "Ti", "codopant": null, "share": 50}, "added_cations_1e14_per_cm2": {"Ti": 7.26}, "method": "Learned potentials made this structure. NEP89 quenched the two films, and PET-MAD relaxed them, and then, with every mass set to 25 u, melted the middle of the stack at 5000 K, held it at 3200 K for 4.5 ps, cooled it to 1400 K in 9 ps and then to 100 K, and relaxed it. r²SCAN at 500 eV (PAW, Γ point, dipole correction) then relaxed it for up to 12 steps, towards 0.12 eV/Å. Atoms tagged 0 stayed where the potentials put them, and those tagged 2 moved as one body. The undoped stacks' and crystalline oxides' values were calculated beforehand in the DFT code, with the same PAW files. A threshold shift is the vacuum step of a blank, which is the same stack with a layer of HfO₂, less this stack's.", "check_against_measurements": "This method missed its check: for six elements, differences between mean shifts were 0.32 V off, where 0.25 was allowed and predicting no change gives 0.44. That supports a large change's direction, and not its size. The other quantities are unchecked. Measured with Ti alone, in other stacks: about +0.25 V for 1 nm of its oxide (Maeng et al., Applied Physics Letters 96, 082905, 2010).", "limits": "There is no silicon channel, gate metal or fixed charge, and the layer was put at the interface by hand. The potentials have no explicit long-range electrostatics. PET-MAD's energies favour large dipoles more than r²SCAN's do, so it probably exaggerates differences between layers. The slab's free faces can set its gap. The melt's height is fixed by an assumed volume for each oxide, which the added thickness mostly repeats.", "note": "This is one small glass. Its step scatters from glass to glass by 0.6 to 1.2 V, depending on the layer, so only the mean of many is a prediction. A state's shares are as the DFT code divides it among the atoms, and another division would give other shares.", "zero_of_the_shifts": "The blank only adds HfO₂ to HfO₂, which should shift nothing, yet its vacuum step lies 0.26 ± 0.05 V from that of the stack with no layer, for an unknown cause. So the zero of these shifts is unsure by about that much, and those from the blank were mostly more negative than the measured ones. This layer's mean shift is negative from the blank and positive from the stack with no layer, so the calculation doesn't show which way it moves a threshold.", "threshold_shift_of_all_cells_V": {"mean": -0.029, "standard_error": 0.062, "cells": 127, "mean_from_the_stack_with_no_layer": 0.234}, "r2SCAN": {"vacuum_step_hafnia_less_silica_eV": -1.922, "slab_gap_eV": 3.087, "highest_filled_state_shares": {"Si": 0.02, "O": 0.94, "Hf": 0.02, "Ti": 0.02}, "lowest_empty_state_shares": {"Si": 0.0, "O": 0.18, "Hf": 0.03, "Ti": 0.79}, "threshold_shift_V": 0.056, "largest_force_left_eV_per_angstrom": 0.095, "dopants": {"Ti": {"effective_coordination_number": 4.48, "oxygen_bond_angstrom": 1.875, "share_of_its_oxygens_on_Si": 0.16, "share_of_its_oxygens_on_Hf": 0.77}}, "Si_O_Si_bridges": 42, "oxygens_on_one_Si": 12, "O_O_bonds": 0}, "structure_from_the_learned_potentials": {"cell_angstrom": [10.5, 10.5, 29.0], "elements": "Si O O O O Si O Si O O O O O O O O Si O O O O Si Si O Si Si Si Si O O O O O O O O O Si O O O Si Si O O O Si O Si Si Si Si O O Si O O O O O O O Si Si O O Si Si O Si O O O O O O O Hf O O O O O O Hf Hf Hf Hf Hf Hf Hf O O Hf Hf Hf Hf Hf Hf Hf Hf Hf Hf O O O O O Hf O O O Hf O O Hf O O O O O O O O O O O O O Hf O O Hf O O O O O Hf O O O O O Ti O O Ti O O O Ti O Ti Ti O Ti O O O O O Ti O O O Ti O", "tags": "000001100110010111111111100010001000000110111110011101001001010011111110221112121112121112222121111112212212211121221112221222122211222211122112111111111111111111111111", "positions_angstrom": [[9.438, 1.567, 7.394], [3.667, 6.087, 7.554], [10.252, 8.343, 5.774], [7.912, 2.169, 7.547], [0.241, 3.894, 8.675], [9.552, 8.935, 12.426], [3.984, 6.79, 14.193], [0.986, 3.529, 7.302], [6.335, 0.138, 7.309], [7.169, 4.995, 11.196], [4.232, 9.006, 12.791], [3.45, 8.221, 9.077], [4.907, 9.695, 5.417], [1.576, 2.252, 10.597], [9.073, 8.654, 8.273], [2.101, 4.382, 12.033], [1.704, 5.96, 11.898], [7.483, 0.995, 10.575], [1.057, 6.096, 10.389], [6.745, 7.111, 15.484], [2.993, 6.902, 11.824], [6.393, 6.39, 10.733], [8.601, 1.038, 11.711], [0.746, 6.28, 13.194], [10.427, 5.105, 9.741], [6.342, 1.71, 7.664], [2.511, 9.424, 8.487], [1.383, 8.343, 5.977], [0.462, 9.456, 13.029], [2.467, 2.821, 7.424], [5.47, 8.047, 7.357], [5.261, 2.635, 6.848], [5.895, 2.816, 11.639], [9.355, 0.16, 6.613], [1.267, 4.969, 6.628], [10.402, 2.577, 6.538], [9.43, 6.233, 9.014], [3.481, 10.419, 5.829], [10.253, 1.352, 8.788], [1.729, 10.293, 9.62], [5.33, 6.342, 9.487], [2.72, 5.62, 6.307], [4.497, 0.101, 12.716], [10.159, 4.114, 11.059], [5.69, 1.942, 9.123], [5.619, 6.905, 12.053], [0.96, 3.28, 11.713], [7.583, 8.795, 6.028], [6.082, 9.27, 6.493], [5.941, 1.534, 10.642], [4.234, 7.421, 12.716], [8.956, 7.707, 9.597], [2.229, 6.995, 5.543], [10.104, 0.815, 11.16], [9.071, 9.065, 6.684], [2.196, 9.582, 5.258], [8.342, 2.531, 12.499], [1.453, 8.596, 7.583], [3.56, 4.339, 5.64], [7.468, 7.474, 10.19], [3.37, 10.364, 7.469], [9.724, 8.406, 10.868], [4.518, 7.212, 8.366], [3.714, 2.834, 6.327], [8.495, 10.207, 12.613], [6.828, 4.316, 13.757], [9.008, 2.062, 19.124], [7.046, 3.747, 12.28], [0.524, 2.488, 13.062], [0.724, 1.013, 10.003], [4.888, 0.447, 11.155], [3.457, 1.497, 5.398], [0.281, 9.826, 21.715], [3.785, 2.052, 21.923], [9.529, 7.232, 15.983], [0.489, 3.855, 18.072], [3.41, 3.753, 17.926], [7.284, 0.579, 23.304], [5.6, 5.834, 19.173], [7.279, 9.825, 21.717], [3.107, 9.339, 17.943], [7.901, 9.784, 15.414], [9.266, 3.367, 20.11], [5.531, 6.986, 23.735], [6.946, 4.14, 15.774], [3.783, 0.578, 23.303], [6.41, 0.612, 15.506], [7.106, 9.701, 19.514], [2.023, 7.614, 18.258], [2.032, 8.417, 22.2], [9.032, 3.17, 22.219], [9.03, 4.544, 23.689], [2.033, 1.729, 23.739], [1.366, 0.418, 13.982], [5.532, 8.416, 22.199], [0.214, 10.17, 19.637], [1.77, 2.376, 18.377], [3.779, 10.184, 19.654], [7.317, 4.674, 19.405], [3.875, 4.748, 19.592], [5.864, 6.85, 17.271], [7.281, 5.836, 23.314], [3.781, 5.836, 23.313], [7.449, 8.063, 18.09], [9.031, 6.985, 23.735], [5.53, 9.79, 23.666], [9.038, 8.656, 20.019], [2.03, 4.544, 23.688], [5.533, 3.168, 22.22], [5.385, 8.71, 19.976], [1.605, 6.226, 15.88], [1.955, 0.757, 19.712], [0.281, 5.835, 23.313], [7.424, 5.276, 17.435], [3.78, 4.576, 21.734], [0.283, 0.579, 23.303], [5.826, 0.443, 13.595], [5.771, 2.75, 16.725], [10.353, 1.44, 18.424], [0.281, 4.577, 21.733], [5.532, 4.544, 23.688], [7.282, 4.578, 21.733], [1.994, 8.682, 20.067], [0.282, 2.054, 21.924], [9.035, 9.789, 23.668], [2.031, 6.985, 23.733], [2.262, 9.787, 15.312], [3.782, 7.3, 21.918], [0.281, 7.299, 21.916], [9.032, 8.415, 22.2], [8.906, 5.96, 19.63], [5.652, 0.704, 20.056], [2.034, 3.168, 22.219], [9.033, 1.728, 23.741], [7.282, 7.299, 21.917], [7.284, 2.054, 21.925], [4.38, 1.304, 15.408], [8.704, 0.665, 19.911], [0.398, 4.992, 19.603], [5.535, 1.728, 23.742], [2.033, 9.791, 23.668], [2.079, 3.518, 20.137], [2.254, 1.802, 16.527], [3.777, 9.824, 21.715], [5.832, 1.799, 18.578], [3.76, 6.88, 17.267], [10.371, 1.318, 15.121], [8.162, 8.088, 15.043], [9.689, 4.414, 15.008], [6.814, 0.399, 17.847], [5.151, 9.538, 16.178], [3.785, 2.854, 16.227], [7.831, 2.302, 15.251], [0.097, 6.078, 14.932], [9.517, 2.642, 14.403], [5.207, 5.189, 16.149], [3.458, 5.807, 15.573], [8.86, 7.785, 13.351], [3.069, 0.807, 13.033], [2.323, 6.044, 19.57], [0.298, 6.505, 18.24], [4.105, 1.173, 18.163], [9.251, 7.539, 18.46], [7.694, 2.763, 18.448], [3.173, 4.066, 15.051], [5.573, 3.387, 19.946], [3.573, 10.377, 16.395], [0.18, 8.903, 18.108]]}, "structure_after_r2SCAN": {"cell_angstrom": [10.5, 10.5, 29.0], "elements": "Si O O O O Si O Si O O O O O O O O Si O O O O Si Si O Si Si Si Si O O O O O O O O O Si O O O Si Si O O O Si O Si Si Si Si O O Si O O O O O O O Si Si O O Si Si O Si O O O O O O O Hf O O O O O O Hf Hf Hf Hf Hf Hf Hf O O Hf Hf Hf Hf Hf Hf Hf Hf Hf Hf O O O O O Hf O O O Hf O O Hf O O O O O O O O O O O O O Hf O O Hf O O O O O Hf O O O O O Ti O O Ti O O O Ti O Ti Ti O Ti O O O O O Ti O O O Ti O", "tags": "000001100110010111111111100010001000000110111110011101001001010011111110221112121112121112222121111112212212211121221112221222122211222211122112111111111111111111111111", "positions_angstrom": [[9.438, 1.567, 7.394], [3.667, 6.087, 7.554], [10.252, 8.343, 5.774], [7.912, 2.169, 7.547], [0.241, 3.894, 8.675], [9.609, 8.902, 12.356], [4.06, 6.674, 14.146], [0.986, 3.529, 7.302], [6.335, 0.138, 7.309], [7.208, 4.888, 11.056], [4.355, 8.895, 12.741], [3.45, 8.221, 9.077], [4.907, 9.695, 5.417], [1.609, 2.243, 10.529], [9.073, 8.654, 8.273], [2.175, 4.344, 11.957], [1.752, 5.914, 11.865], [7.513, 0.901, 10.488], [1.064, 6.092, 10.385], [6.851, 6.911, 15.288], [3.024, 6.872, 11.801], [6.435, 6.311, 10.677], [8.635, 0.96, 11.62], [0.823, 6.161, 13.209], [10.431, 5.107, 9.733], [6.342, 1.71, 7.664], [2.511, 9.424, 8.487], [1.383, 8.343, 5.977], [0.52, 9.396, 12.974], [2.467, 2.821, 7.424], [5.47, 8.047, 7.357], [5.261, 2.635, 6.848], [5.941, 2.707, 11.633], [9.355, 0.16, 6.613], [1.267, 4.969, 6.628], [10.402, 2.577, 6.538], [9.43, 6.233, 9.014], [3.481, 10.419, 5.829], [10.253, 1.352, 8.788], [1.743, 10.276, 9.621], [5.358, 6.328, 9.451], [2.72, 5.62, 6.307], [4.58, -0.013, 12.602], [10.2, 4.108, 11.057], [5.702, 1.968, 9.117], [5.662, 6.734, 12.026], [1.015, 3.26, 11.654], [7.583, 8.795, 6.028], [6.082, 9.27, 6.493], [5.975, 1.457, 10.594], [4.303, 7.315, 12.672], [8.964, 7.702, 9.581], [2.229, 6.995, 5.543], [10.157, 0.768, 11.138], [9.071, 9.065, 6.684], [2.196, 9.582, 5.258], [8.415, 2.462, 12.371], [1.453, 8.596, 7.583], [3.56, 4.339, 5.64], [7.498, 7.444, 10.215], [3.37, 10.364, 7.469], [9.783, 8.414, 10.798], [4.518, 7.212, 8.366], [3.714, 2.834, 6.327], [8.54, 10.152, 12.55], [6.979, 4.244, 13.64], [9.113, 1.802, 18.836], [7.13, 3.66, 12.164], [0.614, 2.457, 13.005], [0.749, 0.999, 9.973], [4.92, 0.341, 11.035], [3.457, 1.497, 5.398], [0.386, 9.557, 21.442], [3.89, 1.783, 21.65], [9.643, 7.003, 15.858], [0.587, 3.602, 17.806], [3.495, 3.522, 17.644], [7.389, 0.31, 23.031], [5.729, 5.573, 18.97], [7.385, 9.556, 21.444], [3.225, 9.046, 17.708], [8.051, 9.59, 15.266], [9.386, 3.088, 19.843], [5.637, 6.717, 23.462], [7.087, 3.942, 15.621], [3.888, 0.309, 23.029], [6.566, 0.407, 15.311], [7.211, 9.472, 19.252], [2.126, 7.314, 17.97], [2.137, 8.148, 21.926], [9.138, 2.901, 21.946], [9.136, 4.275, 23.415], [2.139, 1.46, 23.466], [1.489, 0.292, 13.952], [5.638, 8.147, 21.926], [0.327, 9.897, 19.363], [1.863, 2.117, 18.097], [3.87, 9.924, 19.397], [7.44, 4.431, 19.18], [3.974, 4.518, 19.316], [6.0, 6.654, 17.088], [7.387, 5.567, 23.041], [3.887, 5.568, 23.04], [7.561, 7.864, 17.855], [9.137, 6.716, 23.461], [5.636, 9.522, 23.393], [9.157, 8.407, 19.763], [2.135, 4.275, 23.415], [5.639, 2.899, 21.947], [5.496, 8.452, 19.692], [1.766, 6.06, 15.904], [2.054, 0.5, 19.431], [0.387, 5.566, 23.039], [7.577, 5.1, 17.24], [3.886, 4.307, 21.461], [0.388, 0.31, 23.029], [5.959, 0.32, 13.408], [5.843, 2.555, 16.539], [10.458, 1.174, 18.142], [0.386, 4.308, 21.46], [5.637, 4.275, 23.415], [7.388, 4.309, 21.46], [2.074, 8.424, 19.799], [0.388, 1.786, 21.651], [9.14, 9.52, 23.394], [2.136, 6.716, 23.46], [2.383, 9.52, 15.136], [3.888, 7.031, 21.644], [0.386, 7.03, 21.643], [9.138, 8.146, 21.926], [9.002, 5.703, 19.432], [5.741, 0.45, 19.794], [2.139, 2.899, 21.946], [9.138, 1.459, 23.468], [7.387, 7.03, 21.643], [7.39, 1.785, 21.652], [4.524, 1.03, 15.244], [8.807, 0.419, 19.643], [0.494, 4.716, 19.358], [5.64, 1.46, 23.468], [2.139, 9.522, 23.395], [2.189, 3.245, 19.856], [2.322, 1.585, 16.202], [3.883, 9.556, 21.441], [5.909, 1.584, 18.334], [3.92, 6.598, 17.153], [10.421, 1.145, 14.999], [8.272, 7.888, 14.902], [9.746, 4.23, 14.983], [6.92, 0.191, 17.601], [5.312, 9.252, 15.97], [3.882, 2.605, 15.97], [7.901, 2.102, 15.064], [0.245, 5.842, 14.932], [9.616, 2.489, 14.276], [5.35, 4.986, 15.962], [3.6, 5.568, 15.448], [8.918, 7.695, 13.2], [3.161, 0.703, 12.95], [2.411, 5.778, 19.323], [0.377, 6.245, 18.051], [4.175, 0.922, 17.901], [9.365, 7.285, 18.214], [7.802, 2.534, 18.181], [3.295, 3.869, 14.823], [5.659, 3.115, 19.682], [3.741, 10.072, 16.188], [0.275, 8.641, 17.832]]}, "run_times": ["melt and quench of 2 cells with the learned potential PET-MAD, 64 runs (168 atoms): 2,288 to 5,323 s each on 4 vCPUs (AMD EPYC, Intel Xeon).", "r²SCAN relaxation, 128 runs (168 atoms): 71 to 881 s each on 16 vCPUs (AMD EPYC, Intel Xeon).", "HSE06 single point, 4 runs (168 atoms): 429 to 846 s each on 16 vCPUs (AMD EPYC, Intel Xeon)."]}